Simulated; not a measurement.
{"formula": "ScCuSi", "space_group": "P6_3/mmc", "property": "relaxed structure and formation energy", "method": {"name": "r²SCAN", "program": "dft", "known_error": "On alloys and other crystals with few anions or none in our tests, it missed measured formation enthalpies by 0.05 eV per atom and volumes by 1.5% on average. Its competing phases and elements may have used any of our builds. Put on one zero, their energies agreed within 0.13 meV per atom in nine of ten, but about one magnetic run in fifty ended in another state."}, "notes": ["A learned potential took the relaxation's first steps, and DFT finished it. No distortion of lower symmetry was looked for, except any that an order of spins or orbitals brings, so the crystal may be unstable against one.", "The hull is built from a list of measured and predicted phases of these elements, in the same method. Most of those were relaxed by a learned potential and then loosely by DFT, which in a few left the potential's cell as it was.", "In our tests the cohesive energies of 22 transition metals missed by 0.4 eV per atom on average, and a compound carries its elements' errors in proportion.", "The states at the Fermi level are averaged over about 0.1 eV.", "The formation energy is relative to hcp Sc (ferromagnetic in r²SCAN, unlike the real metal; the moments lower that metal by about 40 meV per Sc atom), fcc Cu and diamond Si."], "values": {"formation_energy_eV_per_atom": -0.656, "energy_above_hull_meV_per_atom": 40, "cohesive_energy_eV_per_atom": 4.85, "band_gap_eV": 0.0, "states_at_fermi_level_per_eV_per_atom": 0.39, "unenhanced_sommerfeld_coefficient_mJ_per_K2_per_mol_of_atoms": 0.93, "density_g_per_cm3": 4.76, "volume_Å3_per_atom": 15.89, "magnetic_order": "none", "dimensions_of_bonding": 3, "is_polar": false, "nearest_neighbours_Å": {"Cu–Si": 2.33, "Sc–Cu": 2.88}, "neighbours": {"Sc": "6 Cu at 2.88 Å, 6 Si at 2.88 Å and 2 Sc at 3.38 Å", "Cu": "3 Si at 2.33 Å and 6 Sc at 2.88 Å", "Si": "3 Cu at 2.33 Å and 6 Sc at 2.88 Å"}, "lowest_mixture_of_other_formulas": [{"formula": "Sc3Cu4Si4", "space_group": "Immm", "share_of_atoms": 0.367, "formation_energy_eV_per_atom": -0.652, "structure_is_from": "the Materials Project"}, {"formula": "Sc2CuSi2", "space_group": "C2/m", "share_of_atoms": 0.333, "formation_energy_eV_per_atom": -0.744, "structure_is_from": "Alexandria"}, {"formula": "Sc3Cu4Si2", "space_group": "P-62m", "share_of_atoms": 0.3, "formation_energy_eV_per_atom": -0.542, "structure_is_from": "Alexandria"}], "energy_above_that_mixture_meV_per_atom": -6}, "measured": ["Measured on CuScSi (TiNiSi type, Pnma): density 4.81 g/cm³ (X-ray density, X-ray diffraction)."], "structure": {"cell": {"a": 4.034, "c": 6.767}, "sites": [["Sc", "2a", 0, 0, 0], ["Cu", "2c", "1/3", "2/3", 0.25], ["Si", "2d", "1/3", "2/3", 0.75]], "relaxed_in": "r²SCAN", "before_relaxation": {"source": "a guess, made by putting other elements into a known structure and scaling its cell", "space_group": "P6_3/mmc", "cell": {"a": 4.07, "c": 6.938}, "sites": [["Sc", "2a", 0, 0, 0], ["Cu", "2c", "1/3", "2/3", 0.25], ["Si", "2d", "1/3", "2/3", 0.75]]}}, "notes_on_the_results": {"notes": ["The crystal lies 40 meV per atom above another structure of this formula, one from the Materials Project in space group P-62m. That structure has a formation energy of −0.696 eV per atom and 15.4 Å³ per atom, and is listed with 9 atoms in its primitive cell. On its own mesh of k-points, that structure's gap is zero in r²SCAN. The Materials Project or the COD lists a sample in that space group.", "No lower state came from starting with parallel spins."]}, "run_times": {"relaxation_and_ground_state": ["The learned potential PET-MAD, first guess at the structure, which DFT may not use (6 atoms): 12 s on 4 vCPUs (AMD EPYC).", "r²SCAN single point, 5 runs (6 atoms): from 9 s (486 k-points, light settings) to 15 s (1,152 k-points) on 4 vCPUs (Intel Xeon), summing to 66 s.", "r²SCAN relaxation (6 atoms, 486 k-points, 4 steps): 14 s on 4 vCPUs (Intel Xeon).", "r²SCAN relaxation (6 atoms, 1,152 k-points, 5 steps): 10 s on 16 vCPUs (Intel Xeon).", "r²SCAN single point with band energies (6 atoms, 600 k-points, bands at 188 k-points): 15 s on 4 vCPUs (Intel Xeon).", "Together these used 9.8 vCPU-minutes."]}}